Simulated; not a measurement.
{"material": "ZrNi₃ on 6H-SiC(0001)", "family": "contacts to silicon carbide", "design": {"semiconductor": "6H-SiC", "face": "(0001)", "contact": "ZrNi3"}, "name": "ZrNi₃ on 6H-SiC(0001)", "semiconductor": "6H-SiC", "semiconductor_face": "(0001)", "contact": "ZrNi3", "contact_structure": "relaxed from COD 1523228", "contact_space_group": "P6_3/mmc", "spin": "none, so any magnetic order is left out", "terminating_element": null, "segregated_element": null, "method": "Periodic cells of alternating semiconductor and contact, each with two interfaces and its own orientation of the contact, which takes the strain. The learned potential PET-MAD chose each cell's endings and arrangement. Our DFT code then relaxed all but the semiconductor's middle in r²SCAN (PAW, 480 eV). A barrier joins r²SCAN's Fermi level to the bulk's HSE06 band edges through the electrostatic potential in that middle, with spin–orbit coupling in the valence edge. It is the named face's, and the interface energy is the mean of that face's and the opposite one's. The interface energy is against the bulk semiconductor and the strained contact, whose strain energy is the learned potential's, at the chemical potentials given, which are in the middle of any range that is left free, and against the pure element for any added atoms. That with no reservoir has each cell at the potentials that favour it least, of those that the two crystals allow. A relaxation has settled once its forces are under 0.12 eV/Å and the next step promises under 0.03 eV, or once they are under 0.35 eV/Å and two steps have gained under 0.03 eV.", "check_against_measurements": {"summary": "This method failed its comparison with measurements on such contacts. Against 8 published barriers of cleanly laid or reacted contacts on bare 6H-SiC, it was 0.39 eV off (root mean square), and 0.18 eV too high on average. Seven more, on oxygen-covered 3C-SiC, were 0.71 eV too low. Over all 15, the difference between two contacts was 0.51 eV off, which is worse than the 0.41 eV of predicting none, and had the right sign in only 12 of 23 pairs that differ by 0.2 eV or more. Most compounds, and interface energies, are unchecked. The calculated gaps are 0.11 to 0.14 eV under the measured ones in Hara's thesis (Kyoto University). So these values are this method's, and aren't known to be a real contact's.", "properties": {}}, "notes": ["with one cell, the barrier is that of the arrangement found, and another search could give a different one", "on this polar face the barrier is rough, as the potential's slope in the semiconductor's middle is followed in a straight line to the face", "every interface is clean and at 0 K; the search lets the outer 3 to 4 Å of each crystal mix, which for a reactive metal can take up most or all of the contact, as that may be only 11 Å thick", "the search is short and can miss the lowest arrangement, and the barriers have no image lowering or band bending", "the k-mesh is shifted to leave out the zone's centre, so states at a band's very edge aren't sampled; a negative barrier means that the Fermi level lies in the band, and its size is rough", "VASP supplied the band edges' small steps from the k-mesh to the true extrema, and the spin–orbit shift", "the search could add or remove outer atoms, so the element that meets the contact needn't be the one that usually ends this face"], "electron_barrier_eV": 1.26, "hole_barrier_eV": 1.65, "hse06_band_gap_eV": 2.91, "interface_energy_J_per_m2": 0.96, "interface_energy_with_no_reservoir_J_per_m2": 1.19, "values_are": "means over the cells", "cells_without_a_result": 0, "barrier_standard_error_eV": 0.27, "barrier_standard_error_is": "from the 0.27 eV by which such a contact's cells usually scatter", "chemical_potentials_against_the_elements_eV": {"Si": -0.36, "C": -0.36, "Zr": -0.89, "Ni": -0.3}, "cells": [{"contact_face": "(0001)", "contact_strains_percent": [1.1, 1.1], "area_angstrom2": 24.6, "formula": "C24Ni24Si26Zr8", "electron_barrier_eV": 1.26, "hole_barrier_eV": 1.65, "interface_energy_J_per_m2": 0.96, "rough_electron_barrier_at_the_opposite_face_eV": 1.69, "k_mesh": [6, 6, 1], "largest_force_eV_per_angstrom": 0.074, "relaxation_settled": true, "thickest_mixed_layer_angstrom": 0.0, "contact_atoms": 32, "contact_atoms_over_3.6_angstrom_from_the_semiconductors": 24, "structure_from_the_learned_potential": {"lattice_angstrom": [[0.0, 5.329, 0.0], [-4.615, -2.664, 0.0], [-1.539, 0.885, 38.56]], "species": ["Zr", "Ni", "Ni", "Ni", "Ni", "Ni", "Ni", "Zr", "Si", "Si", "C", "C", "C", "Si", "Si", "Si", "C", "C", "C", "Si", "Si", "Si", "C", "C", "C", "Si", "Si", "Si", "C", "C", "C", "Si", "Si", "Si", "C", "C", "C", "Si", "Si", "Si", "C", "C", "C", "Si", "Si", "Si", "C", "C", "C", "Si", "Si", "Si", "C", "C", "C", "Si", "Si", "Si", "Ni", "Ni", "Ni", "Zr", "Ni", "Ni", "Ni", "Zr", "Ni", "Ni", "Ni", "Zr", "Ni", "Ni", "Ni", "Zr", "Ni", "Ni", "Ni", "Zr", "Ni", "Ni", "Ni", "Zr"], "cartesian_positions_angstrom": [[-0.003, 1.772, -13.407], [-2.273, 3.168, -13.183], [-0.078, 4.439, -13.184], [-2.276, 0.378, -13.182], [-0.782, 3.134, -11.188], [-3.045, -0.9, -11.186], [-0.793, 0.415, -11.186], [-3.078, 1.772, -10.55], [-4.616, -0.893, -9.672], [-1.537, 4.436, -9.609], [-3.078, 1.776, -7.975], [-4.616, -0.889, -7.826], [-1.54, -0.889, -7.787], [-3.084, 0.053, -7.245], [-1.583, 2.632, -7.244], [-4.567, 2.642, -7.244], [-3.08, 0.01, -5.346], [0.008, -0.003, -5.345], [-1.546, 2.657, -5.345], [-0.0, 1.776, -4.724], [-1.539, 4.44, -4.728], [-3.077, 1.776, -4.712], [0.0, 1.776, -2.831], [-1.538, 4.441, -2.831], [-3.077, 1.776, -2.831], [-1.538, 0.888, -2.204], [-3.077, -1.776, -2.204], [0.0, 3.553, -2.204], [-1.538, 0.888, -0.317], [-3.077, -1.776, -0.317], [0.0, 3.553, -0.317], [-3.077, 0.0, 0.314], [0.0, 0.0, 0.314], [-1.538, 2.664, 0.314], [-3.077, 0.0, 2.206], [0.0, 0.0, 2.206], [-1.538, 2.664, 2.206], [-1.538, 0.888, 2.831], [-3.077, -1.776, 2.831], [0.0, 3.553, 2.831], [-1.538, 0.886, 4.72], [-3.08, -1.773, 4.72], [0.003, 3.555, 4.72], [-0.008, 1.781, 5.349], [-1.538, 4.433, 5.349], [-3.07, 1.782, 5.349], [-1.537, 4.428, 7.238], [-3.065, 1.784, 7.238], [-0.012, 1.784, 7.238], [-3.077, 0.001, 7.838], [-4.615, 2.666, 7.842], [-1.539, 2.666, 7.922], [-3.078, 0.002, 9.695], [-4.616, 2.666, 9.704], [-1.541, 2.666, 9.912], [-4.537, -0.934, 10.423], [-3.158, 1.733, 10.423], [-1.537, -0.795, 10.424], [-3.759, 1.273, 12.616], [-1.637, -0.055, 12.618], [-3.844, -1.231, 12.618], [-1.54, 2.659, 12.644], [-4.5, 0.01, 14.734], [-2.359, 1.216, 14.734], [-2.384, -1.242, 14.735], [-0.005, 5.323, 14.75], [-1.661, -0.009, 16.858], [-3.793, -1.235, 16.857], [-3.789, 1.226, 16.858], [-1.541, 2.658, 16.868], [-2.369, -1.238, 18.975], [-2.37, 1.226, 18.976], [-4.502, -0.006, 18.976], [-0.004, 5.323, 18.972], [-1.655, -0.006, 21.086], [-3.792, -1.24, 21.087], [-3.793, 1.229, 21.087], [-1.541, 2.658, 21.1], [-2.383, -1.214, 23.199], [-2.383, 1.203, 23.198], [-4.475, -0.006, 23.2], [-0.004, 5.323, 23.216]]}, "structure_relaxed_in_r2scan": {"lattice_angstrom": [[0.0, 5.329, 0.0], [-4.615, -2.664, 0.0], [-1.54, 0.884, 38.556]], "species": ["Zr", "Ni", "Ni", "Ni", "Ni", "Ni", "Ni", "Zr", "Si", "Si", "C", "C", "C", "Si", "Si", "Si", "C", "C", "C", "Si", "Si", "Si", "C", "C", "C", "Si", "Si", "Si", "C", "C", "C", "Si", "Si", "Si", "C", "C", "C", "Si", "Si", "Si", "C", "C", "C", "Si", "Si", "Si", "C", "C", "C", "Si", "Si", "Si", "C", "C", "C", "Si", "Si", "Si", "Ni", "Ni", "Ni", "Zr", "Ni", "Ni", "Ni", "Zr", "Ni", "Ni", "Ni", "Zr", "Ni", "Ni", "Ni", "Zr", "Ni", "Ni", "Ni", "Zr", "Ni", "Ni", "Ni", "Zr"], "cartesian_positions_angstrom": [[-0.002, 1.774, -13.39], [-2.268, 3.177, -13.196], [-0.08, 4.441, -13.193], [-2.268, 0.375, -13.193], [-0.787, 3.133, -11.199], [-3.048, -0.892, -11.199], [-0.787, 0.415, -11.193], [-3.079, 1.774, -10.517], [-4.615, -0.887, -9.653], [-1.542, 4.435, -9.599], [-3.078, 1.773, -7.98], [-4.616, -0.892, -7.82], [-1.54, -0.891, -7.788], [-3.082, 0.044, -7.243], [-1.578, 2.634, -7.243], [-4.574, 2.641, -7.244], [-3.079, 0.008, -5.344], [0.009, -0.005, -5.345], [-1.546, 2.656, -5.344], [-0.0, 1.774, -4.724], [-1.538, 4.439, -4.727], [-3.077, 1.775, -4.71], [0.0, 1.776, -2.831], [-1.538, 4.441, -2.831], [-3.077, 1.776, -2.831], [-1.538, 0.888, -2.204], [-3.077, -1.776, -2.204], [0.0, 3.553, -2.204], [-1.538, 0.888, -0.317], [-3.077, -1.776, -0.317], [0.0, 3.553, -0.317], [-3.077, 0.0, 0.314], [0.0, 0.0, 0.314], [-1.538, 2.664, 0.314], [-3.077, 0.0, 2.206], [0.0, 0.0, 2.206], [-1.538, 2.664, 2.206], [-1.538, 0.888, 2.831], [-3.077, -1.776, 2.831], [0.0, 3.553, 2.831], [-1.539, 0.883, 4.722], [-3.079, -1.775, 4.722], [0.004, 3.554, 4.722], [-0.008, 1.78, 5.346], [-1.537, 4.431, 5.347], [-3.069, 1.781, 5.348], [-1.536, 4.426, 7.24], [-3.064, 1.784, 7.24], [-0.012, 1.78, 7.239], [-3.076, -0.001, 7.834], [-4.614, 2.663, 7.846], [-1.538, 2.663, 7.921], [-3.076, -0.003, 9.688], [-4.614, 2.664, 9.708], [-1.538, 2.662, 9.924], [-4.528, -0.936, 10.43], [-3.16, 1.722, 10.424], [-1.54, -0.792, 10.425], [-3.762, 1.268, 12.631], [-1.629, -0.049, 12.633], [-3.844, -1.231, 12.636], [-1.544, 2.662, 12.596], [-4.513, 0.009, 14.729], [-2.352, 1.229, 14.727], [-2.372, -1.248, 14.728], [0.001, 5.326, 14.732], [-1.653, -0.008, 16.848], [-3.791, -1.233, 16.847], [-3.789, 1.229, 16.848], [-1.542, 2.657, 16.853], [-2.367, -1.236, 18.967], [-2.368, 1.224, 18.967], [-4.501, -0.003, 18.966], [0.0, 5.328, 18.96], [-1.649, -0.006, 21.084], [-3.792, -1.241, 21.085], [-3.794, 1.232, 21.084], [-1.542, 2.656, 21.075], [-2.374, -1.221, 23.189], [-2.376, 1.212, 23.188], [-4.484, -0.003, 23.189], [-0.001, 5.326, 23.228]]}}], "notes_on_the_results": {"notes": ["the search could add or remove atoms at the chemical potentials given, as if from a reservoir, and the interface energy includes what that gained; had the two crystals been their only source, with pure elements left over, the same cells would give 1.19 J/m², or less if those elements reacted in turn"]}, "run_times": ["structure search with the learned potential PET-MAD (82 atoms): 293 s on 16 vCPUs (Intel Xeon).", "r²SCAN relaxation in our DFT code (82 atoms): 72 s on 16 vCPUs (AMD EPYC).", "r²SCAN single point in our DFT code (82 atoms): 203 s on 16 vCPUs (AMD EPYC)."]}